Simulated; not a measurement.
{"formula": "RhAs3", "space_group": "Im-3", "property": "the elastic constants, and the bulk, shear and Young's moduli, in a hybrid", "method": {"name": "small strains in a hybrid, starting from the crystal as relaxed in r²SCANh", "program": "dft", "run_in": "r²SCANh", "as_run": ["The DFT code strained the relaxed crystal in r²SCANh. Its stresses are corrected for a coarse k-mesh by runs of r²SCAN. r²SCAN has next to no gap there, so a second coarse mesh checks that correction. With unscreened exchange a metal's shear constants may be further off."], "in_general": "The crystal is strained slightly along each independent direction, in the hybrid that relaxed it and its own magnetic order. Each cell's atoms are relaxed on a coarse k-mesh, and r²SCAN's change of stress on a fine one corrects for that, except in a magnetic or correlated insulator, or where a strain nearly closes r²SCAN's gap. The moduli are Hill's means at 0 K. The DFT code relaxes the crystal and each strained cell's atoms, and gives the stresses. Our own scripts combine them and fit the constants.", "caveats": ["Those differ slightly, which adds to the error of any difference between the runs, and can by itself fail a check."]}, "caution": "Some of these results are doubtful; see the notes after them.", "values": {"bulk_modulus_in_GPa": 134, "shear_modulus_in_GPa": 89, "Young's_modulus_in_GPa": 218}, "structure": {"cell": {"a": 8.467}, "sites": [["Rh", "8c", 0.25, 0.25, 0.25], ["As", "24g", 0, 0.1456, 0.3487]], "relaxed_in": "r²SCANh", "starting_structure": "a measured one from the Crystallography Open Database"}, "notes_on_the_results": {"notes": ["The DFT code strained the relaxed crystal in r²SCANh. Its stresses are corrected for a coarse k-mesh by runs of r²SCAN. r²SCAN has next to no gap there, so a second coarse mesh checks that correction. With unscreened exchange a metal's shear constants may be further off.", "Elastic constants in GPa (atoms relaxed under strains of about 2%): C₁₁ = 261, C₁₂ = 70.1, C₄₄ = 84.6.", "A polycrystal, by Hill's mean: bulk modulus 134 GPa, shear modulus 88.9 GPa, Young's modulus 218 GPa, Poisson's ratio 0.23.", "With 64 k-points on the coarse mesh in place of 27, the bulk and shear moduli are 134 and 88.9 GPa, and single strains' stiffnesses move by up to 1%.", "Held at r²SCANh's lattice and not its own, and with its atoms relaxed, r²SCAN gives a bulk modulus of 135 GPa and a shear modulus of 85.5 GPa."], "on_the_method": {"caveats": ["With 64 k-points on the coarse mesh in place of 27, the bulk and shear moduli are 134 and 88.9 GPa, and single strains' stiffnesses move by up to 1%."]}}, "run_times": {"this_calculation": ["r²SCAN relaxation in a fixed cell for the elastic constants, 3 runs (16 atoms, 8×8×8 k-mesh): from 22 s (3 steps) to 1.8 min (5 steps) on 16 vCPUs (AMD EPYC), summing to 3.9 min.", "r²SCANh relaxation in a fixed cell for the elastic constants, 2 runs (16 atoms, 3×3×3 k-mesh, 4 steps): 3.6 to 8.4 min each on 16 vCPUs.", "r²SCAN single point for the elastic constants, 4 runs (16 atoms): from 7 s (3×3×3 k-mesh) to 12 s (4×4×4 k-mesh) on 4 vCPUs (AMD EPYC), summing to 38 s.", "r²SCAN single point for the elastic constants, 2 runs (16 atoms, 8×8×8 k-mesh): 25 to 47 s each on 16 vCPUs.", "r²SCANh single point for the elastic constants, 2 runs (16 atoms, 4×4×4 k-mesh): 2.7 to 2.9 min each on 16 vCPUs (AMD EPYC).", "Together these used 6.1 vCPU-hours."]}}